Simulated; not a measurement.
{"formula": "BaIn8", "space_group": "I4/mmm", "property": "electric field gradients and quadrupole couplings", "method": {"name": "r²SCAN", "program": "dft", "known_error": "In our tests on 74 crystals, 83 quadrupole couplings of various elements lay typically 10% from the measured ones, and within 25% four times in five, though small ones can be far off."}, "notes": ["The gradients are for atoms at rest. Vzz is the tensor's principal value of largest size. A coupling is the size of eQVzz/h, for the isotope's tabulated quadrupole moment Q (Stone, IAEA, INDC(NDS)-0833, 2021). A site's number counts its element's sites in the structure's order.", "Spin–orbit coupling is left out, which can move the gradients at and beside In. In our tests it moved some heavy elements' by next to nothing, and Bi's in Bi₂Se₃ by over half."], "caution": "Some of these results are doubtful; see the notes after them.", "structure": {"cell": {"a": 10.174, "c": 4.977}, "sites": [["Ba", "2a", 0, 0, 0], ["In", "8h", 0.3154, 0.3154, 0], ["In", "8i", 0.3497, 0, 0]], "relaxed_in": "r²SCAN", "starting_structure": "a calculated one from the Alexandria database"}, "values": {"sites": {"Ba": {"Vzz_1e21_V_per_m2": -0.35, "asymmetry": 0.0, "isotope": "137Ba", "quadrupole_coupling_size_MHz": 2.02, "highest_NQR_line_MHz": 1.01}, "In1": {"Vzz_1e21_V_per_m2": 4.87, "asymmetry": 0.13, "Vzz_axis": "at right angles to c", "isotope": "115In", "quadrupole_coupling_size_MHz": 91.0, "highest_NQR_line_MHz": 15.1}, "In2": {"Vzz_1e21_V_per_m2": -5.35, "asymmetry": 0.83, "Vzz_axis": "at right angles to c (towards a neighbouring In)", "isotope": "115In", "quadrupole_coupling_size_MHz": 99.9, "highest_NQR_line_MHz": 15.7}}}, "ground_state": {"method": "r²SCAN", "program": "dft", "energy_above_hull_meV_per_atom": 88, "magnetic_order": "none"}, "notes_on_the_results": {"notes": ["By Löwdin's projections, In1's p orbital along the axis of Vzz holds 0.52 electrons, and the two across it 0.60 each on average; In2's p orbital along the axis of Vzz holds 0.64 electrons, and the two across it 0.56 each on average. These counts move charge from anions to cations, so they compare only between sites with like neighbours, and to about 0.03 electron. In our tests an imbalance of under 0.2 electron followed the gradient poorly.", "At Ba, a coarser mesh of k-points may change the gradient by up to a quarter, or by 0.04 × 10²¹ V/m² where it is small.", "Where the asymmetry is near 1, Vzz's sign and axis say little."]}, "run_times": {"this_property": ["r²SCAN single point with electric field gradients, 2 runs (9 atoms): 13 s (1,029 k-points) and 15 s (1,536 k-points) on 16 vCPUs (AMD EPYC).", "r²SCAN single point (9 atoms, 360 k-points): 25 s on 4 vCPUs (Intel Xeon).", "Together these used 9.1 vCPU-minutes."]}}